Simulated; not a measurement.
{"formula": "YMoN3", "space_group": "C2/c", "property": "Seebeck coefficient against doping and temperature", "of": {"carriers": "holes"}, "method": {"name": "Boltzmann equation at a constant relaxation time, on r²SCAN's bands with spin–orbit coupling", "program": "The DFT code and BoltzTraP2 26.3.1"}, "notes": ["BoltzTraP2 interpolated the bands from 263 k-points that symmetry leaves distinct, and misses further points near the edges by about 2 meV.", "Each mass is that of one parabolic band with as many holes and the same conductivity or Seebeck coefficient.", "The values without an axis are for grains of all orientations side by side. In so low a symmetry the axes are the conductivity's principal ones, which are found anew at each doping and temperature.", "While one sign of carrier conducts, the coefficient depends on how the relaxation time changes with energy, and not on its length. The second set of values has scattering in proportion to the density of states, which in doped crystals missed measurements by more, nearly always falling short, and sometimes had the wrong sign.", "Doping only moves the Fermi level in the static crystal's bands, which is crude at 10²¹ per cm³. Phonon drag and polarons are left out, and whether the crystal can be so doped or so heated isn't calculated.", "The remaining notes are on the crystal's structure and ground state.", "The gap in r²SCAN is typically 20 to 30% too narrow, by our tests."], "caution": "Some of these results are doubtful; see the notes after them.", "values": {"net_doping_per_cm3": [1e+18, 1e+19, 1e+20, 1e+21], "seebeck_coefficient_microvolt_per_K": {"300 K": [526, 330, 146, 55], "600 K": [645, 448, 258, 126], "900 K": [742, 544, 350, 184]}, "seebeck_coefficient_with_scattering_by_density_of_states_microvolt_per_K": {"300 K": [476, 280, 100, -54], "600 K": [570, 372, 178, 7], "900 K": [645, 446, 250, 66]}, "seebeck_coefficient_by_axis_microvolt_per_K": {"best conducting": {"300 K": [523, 326, 143, 44], "600 K": [634, 436, 247, 110], "900 K": [726, 528, 334, 167]}, "second": {"300 K": [522, 325, 143, 68], "600 K": [658, 461, 274, 155], "900 K": [767, 569, 375, 210]}, "third": {"300 K": [551, 353, 167, 77], "600 K": [671, 474, 283, 143], "900 K": [764, 566, 372, 200]}}, "conductivity_over_relaxation_time_1e18_per_ohm_m_s": {"300 K": [0.026, 0.26, 2.4, 12], "600 K": [0.016, 0.16, 1.5, 9.1], "900 K": [0.0093, 0.093, 0.9, 6.8]}, "conductivity_over_relaxation_time_by_axis_1e18_per_ohm_m_s": {"best conducting": {"300 K": [0.052, 0.52, 4.8, 21], "600 K": [0.031, 0.31, 2.8, 16], "900 K": [0.017, 0.17, 1.6, 11]}, "second": {"300 K": [0.016, 0.15, 1.4, 7.1], "600 K": [0.01, 0.099, 0.92, 6.0], "900 K": [0.0062, 0.062, 0.6, 4.9]}, "third": {"300 K": [0.01, 0.11, 1.1, 6.7], "600 K": [0.0081, 0.081, 0.77, 5.4], "900 K": [0.0052, 0.051, 0.5, 4.1]}}, "fermi_level_below_the_valence_band_top_eV": {"300 K": [-0.1, -0.04, 0.04, 0.18], "600 K": [-0.27, -0.15, -0.02, 0.13], "900 K": [-0.48, -0.31, -0.13, 0.07]}, "conductivity_mass_in_electron_masses": {"300 K": [1.1, 1.1, 1.2, 2.4], "600 K": [1.7, 1.7, 1.9, 3.1], "900 K": [3.0, 3.0, 3.1, 4.1]}, "seebeck_mass_in_electron_masses": {"300 K": [1.3, 1.3, 1.3, 1.9], "600 K": [1.6, 1.6, 1.7, 2.4], "900 K": [2.3, 2.3, 2.3, 2.8]}, "highest_power_factor_over_relaxation_time_1e10_W_per_m_K2_s": {"300 K": 5.2, "600 K": 14, "900 K": 23}, "doping_at_that_power_factor_per_cm3": {"300 K": 9e+19, "600 K": 1e+21, "900 K": 1e+21}, "seebeck_coefficient_at_that_power_factor_microvolt_per_K": {"300 K": 154, "600 K": 126, "900 K": 184}, "gap_of_these_bands_eV": 2.32}, "structure": {"cell": {"a": 10.927, "b": 9.396, "c": 6.2, "beta": 110.74}, "sites": [["Y", "4e", 0, 0.0872, 0.25], ["Y", "4e", 0, 0.6981, 0.25], ["Mo", "8f", 0.2097, 0.4078, 0.2358], ["N", "8f", 0.1107, 0.1116, 0.6523], ["N", "8f", 0.1344, 0.2415, 0.1517], ["N", "8f", 0.1417, 0.4952, 0.4529]], "relaxed_in": "r²SCAN", "starting_structure": "a calculated one from the Materials Project"}, "ground_state": {"method": "r²SCAN", "program": "dft", "energy_above_hull_meV_per_atom": 0, "magnetic_order": "none"}, "notes_on_the_results": {"notes": ["The bands have a gap of 2.32 eV, against a gap of 2.32 eV without spin–orbit coupling.", "Within 0.3 eV of their top, the valence bands have maxima at Γ (one valley) and at a point near k = (0.37, 0, 0.07) (2 valleys, 0.21 eV lower). Here k is in the reciprocal axes of the conventional cell. Valleys with a barrier of under 15 meV between them count as one.", "The highest power factor is sought among the dopings of 10¹⁷ to 10²¹ per cm³ that give the coefficient the carriers' own sign, and leave the Fermi level within 0.5 eV of the gap. At 600 and 900 K it is still rising at one of those limits."], "on_the_method": {"known_error": "In our only tests with gaps over 1 eV in r²SCAN, on three oxides and TiCoSb, whose gaps reach 2.2 eV, it fell short of all 14 measured coefficients, typically by a third."}}, "run_times": {"this_property": ["r²SCAN+SOC single point with band energies, 3 runs (20 atoms, 36 k-points): from 27 s (bands at 39 k-points) to 68 s (bands at 184 k-points) on 16 vCPUs (AMD EPYC), summing to 2.2 min.", "BoltzTraP2, band interpolation and Boltzmann transport (20 atoms, 17 bands, 263 irreducible k-points): 4 s on 4 vCPUs (AMD EPYC).", "BoltzTraP2, band interpolation and search for valleys (20 atoms, 17 bands, 263 irreducible k-points): 2 s on 4 vCPUs (AMD EPYC).", "Together these used 36 vCPU-minutes."]}}